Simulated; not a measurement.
{"material": "amorphous SiO₂/largely crystalline HfO₂ with an oxide layer of 75% Ce and 25% Ta", "family": "dipole layers between amorphous silica and largely crystalline hafnia", "design": {"dopant": "Ce", "codopant": "Ta", "share": 25}, "added_cations_1e14_per_cm2": {"Ce": 5.44, "Ta": 1.81}, "method": "Learned potentials made this structure. NEP89 quenched the two films, and PET-MAD relaxed them, and then, with every mass set to 25 u, melted the middle of the stack at 5000 K, held it at 3200 K for 4.5 ps, cooled it to 1400 K in 9 ps and then to 100 K, and relaxed it. r²SCAN at 500 eV (PAW, Γ point, dipole correction) then relaxed it for up to 12 steps, towards 0.12 eV/Å. Atoms tagged 0 stayed where the potentials put them, and those tagged 2 moved as one body. The undoped stacks' and crystalline oxides' values were calculated beforehand in the DFT code, with the same PAW files. A threshold shift is the vacuum step of a blank, which is the same stack with a layer of HfO₂, less this stack's.", "check_against_measurements": "This method missed its check: for six elements, differences between mean shifts were 0.32 V off, where 0.25 was allowed and predicting no change gives 0.44. That supports a large change's direction, and not its size. The other quantities are unchecked. No measured shift was compared for Ce.", "limits": "There is no silicon channel, gate metal or fixed charge, and the layer was put at the interface by hand. The potentials have no explicit long-range electrostatics. PET-MAD's energies favour large dipoles more than r²SCAN's do, so it probably exaggerates differences between layers. The slab's free faces can set its gap. The melt's height is fixed by an assumed volume for each oxide, which the added thickness mostly repeats.", "note": "This is one small glass. Its step scatters from glass to glass by 0.6 to 1.2 V, depending on the layer, so only the mean of many is a prediction. A state's shares are as the DFT code divides it among the atoms, and another division would give other shares.", "zero_of_the_shifts": "The blank only adds HfO₂ to HfO₂, which should shift nothing, yet its vacuum step lies 0.26 ± 0.05 V from that of the stack with no layer, for an unknown cause. So the zero of these shifts is unsure by about that much, and those from the blank were mostly more negative than the measured ones.", "threshold_shift_of_all_cells_V": {"mean": -0.373, "standard_error": 0.055, "cells": 120, "mean_from_the_stack_with_no_layer": -0.098}, "r2SCAN": {"vacuum_step_hafnia_less_silica_eV": -1.386, "slab_gap_eV": 1.986, "highest_filled_state_shares": {"O": 0.94, "Si": 0.0, "Hf": 0.03, "Ce": 0.02, "Ta": 0.0}, "lowest_empty_state_shares": {"O": 0.04, "Si": 0.0, "Hf": 0.0, "Ce": 0.96, "Ta": 0.0}, "threshold_shift_V": 0.37, "largest_force_left_eV_per_angstrom": 0.099, "dopants": {"Ce": {"effective_coordination_number": 5.7, "oxygen_bond_angstrom": 2.25, "share_of_its_oxygens_on_Si": 0.15, "share_of_its_oxygens_on_Hf": 0.69}, "Ta": {"effective_coordination_number": 4.88, "oxygen_bond_angstrom": 1.934, "share_of_its_oxygens_on_Si": 0.22, "share_of_its_oxygens_on_Hf": 0.56}}, "Si_O_Si_bridges": 45, "oxygens_on_one_Si": 6, "O_O_bonds": 0}, "structure_from_the_learned_potentials": {"cell_angstrom": [10.5, 10.5, 30.0], "elements": "O Si O O O Si Si Si Si O O Si O O O O Si O O O O O O Si O Si O O O O O Si O O O O Si O O Si O O Si O Si Si O O O Si Si Si Si O Si Si O Si O O O Si Si O O O O O O O O O O Hf O O O Hf Hf Hf O O O Hf O O O O Hf Hf Hf Hf O Hf Hf O O O O O Hf Hf O O O Hf Hf Hf O O O O O O O Hf O O O O O O O Hf O O Hf Hf Hf O O Hf O O O O Hf O O O O O O Hf O O O O Ce Ce O O Ce Ce O O O O Ta Ta O O O Ce O O Ce O O", "tags": "1001110111111100000110001101011101111010101110000101000111010000011100012222111221212111111121221122212122212222111211122112121221112211221122121111111111111111111111111", "positions_angstrom": [[4.515, 9.577, 12.114], [4.524, 10.298, 6.008], [1.972, 4.996, 6.554], [3.504, 0.196, 9.988], [2.255, 6.359, 10.6], [3.825, 4.764, 12.769], [3.104, 3.962, 7.124], [9.747, 5.744, 11.981], [5.844, 9.047, 11.357], [0.974, 8.828, 10.167], [7.741, 3.179, 13.491], [0.976, 9.395, 11.698], [4.28, 1.61, 12.348], [7.352, 3.036, 10.692], [4.598, 0.019, 7.646], [3.506, 0.895, 5.345], [0.924, 6.164, 7.019], [7.426, 4.479, 6.401], [9.435, 8.549, 8.718], [3.236, 6.246, 13.029], [7.191, 9.905, 11.742], [1.912, 10.171, 6.949], [0.801, 6.593, 8.588], [9.848, 1.529, 6.352], [9.419, 4.185, 11.681], [8.885, 6.862, 14.616], [3.828, 8.836, 5.784], [8.943, 1.506, 12.103], [4.62, 3.964, 6.457], [6.319, 0.697, 14.739], [4.753, 6.052, 10.225], [0.022, 7.652, 9.541], [3.237, 8.404, 8.302], [3.471, 3.853, 14.059], [5.443, 5.002, 12.563], [0.73, 5.685, 12.641], [3.578, 0.346, 11.639], [7.57, 10.186, 7.601], [6.928, 3.707, 15.812], [2.565, 8.672, 6.828], [9.872, 8.13, 14.777], [9.697, 3.078, 6.759], [8.346, 3.002, 12.007], [6.138, 7.556, 11.903], [5.895, 6.069, 11.375], [2.15, 1.126, 6.228], [9.974, 0.565, 7.665], [9.91, 5.659, 6.635], [6.497, 2.114, 6.988], [3.357, 5.25, 10.073], [7.138, 0.727, 6.418], [8.664, 0.05, 11.492], [8.919, 4.444, 7.107], [8.658, 4.427, 8.725], [4.135, 9.626, 8.931], [7.338, 4.288, 9.65], [5.452, 9.041, 9.755], [1.932, 6.661, 12.186], [6.092, 4.233, 8.603], [9.916, 9.684, 12.07], [2.488, 2.455, 7.123], [8.942, 10.105, 8.483], [6.124, 3.7, 7.06], [1.508, 7.546, 6.345], [8.492, 1.073, 5.573], [7.233, 5.585, 10.615], [8.764, 0.275, 9.907], [9.825, 6.755, 10.703], [3.309, 4.565, 8.589], [6.03, 0.002, 5.472], [0.724, 1.404, 5.495], [3.3, 4.177, 11.325], [3.554, 2.814, 22.837], [5.304, 3.931, 23.119], [0.057, 5.341, 22.637], [5.297, 5.302, 24.588], [8.853, 4.148, 20.771], [7.044, 0.309, 20.543], [6.989, 5.564, 20.509], [7.056, 1.348, 24.228], [7.054, 0.091, 22.646], [9.509, 5.541, 15.477], [1.803, 0.052, 24.6], [5.316, 2.791, 19.024], [7.051, 8.065, 22.829], [1.865, 9.842, 16.91], [3.309, 1.55, 15.219], [3.452, 9.634, 18.901], [1.725, 8.514, 18.895], [3.555, 0.289, 20.592], [10.43, 5.557, 20.524], [1.899, 2.957, 19.228], [3.542, 5.342, 22.637], [8.733, 2.915, 19.114], [8.807, 3.93, 23.122], [8.8, 5.304, 24.589], [1.82, 9.504, 20.904], [3.472, 1.588, 18.937], [8.809, 0.052, 24.598], [5.304, 0.053, 24.602], [5.301, 9.183, 23.129], [3.68, 5.444, 20.514], [3.551, 0.09, 22.645], [1.551, 8.166, 12.573], [0.056, 2.815, 22.839], [3.547, 6.593, 24.222], [1.804, 3.932, 23.125], [0.058, 0.5, 20.55], [0.056, 0.092, 22.641], [0.05, 8.066, 22.832], [5.308, 2.495, 24.648], [1.796, 7.745, 24.652], [5.206, 1.916, 17.155], [0.475, 7.346, 19.999], [5.237, 9.493, 21.0], [3.555, 1.345, 24.228], [7.217, 1.635, 18.756], [8.681, 6.654, 20.884], [7.439, 7.028, 15.3], [1.807, 2.494, 24.656], [5.302, 7.742, 24.65], [0.05, 9.796, 18.878], [8.855, 1.118, 15.963], [7.049, 6.595, 24.218], [1.96, 2.409, 17.153], [7.047, 5.341, 22.633], [3.507, 0.626, 17.077], [8.802, 9.183, 23.125], [0.056, 1.344, 24.229], [1.847, 1.587, 20.808], [5.338, 4.156, 20.987], [8.824, 3.014, 15.379], [7.058, 2.816, 22.835], [8.797, 7.745, 24.649], [5.02, 9.739, 16.904], [1.796, 4.405, 20.964], [1.8, 9.183, 23.125], [3.549, 8.066, 22.838], [6.899, 4.207, 18.895], [3.069, 7.01, 19.343], [1.801, 5.303, 24.599], [8.805, 2.495, 24.655], [8.808, 9.498, 20.991], [0.05, 6.597, 24.222], [7.022, 6.926, 18.911], [8.747, 1.484, 20.723], [0.77, 4.71, 18.747], [0.062, 2.06, 19.118], [5.376, 2.294, 14.18], [5.125, 8.054, 18.819], [9.171, 6.041, 18.254], [5.358, 1.498, 20.574], [8.878, 8.154, 19.204], [6.903, 0.218, 16.837], [8.737, 6.366, 13.075], [0.761, 7.39, 17.307], [9.305, 3.65, 17.236], [5.29, 6.665, 20.667], [2.034, 3.103, 15.395], [0.17, 5.613, 17.107], [1.673, 4.824, 16.119], [3.693, 4.114, 18.997], [1.979, 0.133, 12.003], [6.989, 5.631, 16.884], [8.605, 9.093, 17.046], [6.942, 9.557, 18.968], [10.364, 9.671, 16.184], [5.177, 6.532, 17.259], [0.367, 2.771, 14.715]]}, "structure_after_r2SCAN": {"cell_angstrom": [10.5, 10.5, 30.0], "elements": "O Si O O O Si Si Si Si O O Si O O O O Si O O O O O O Si O Si O O O O O Si O O O O Si O O Si O O Si O Si Si O O O Si Si Si Si O Si Si O Si O O O Si Si O O O O O O O O O O Hf O O O Hf Hf Hf O O O Hf O O O O Hf Hf Hf Hf O Hf Hf O O O O O Hf Hf O O O Hf Hf Hf O O O O O O O Hf O O O O O O O Hf O O Hf Hf Hf O O Hf O O O O Hf O O O O O O Hf O O O O Ce Ce O O Ce Ce O O O O Ta Ta O O O Ce O O Ce O O", "tags": "1001110111111100000110001101011101111010101110000101000111010000011100012222111221212111111121221122212122212222111211122112121221112211221122121111111111111111111111111", "positions_angstrom": [[4.47, 9.537, 12.1], [4.524, 10.298, 6.008], [1.972, 4.996, 6.554], [3.449, 0.162, 9.973], [2.195, 6.303, 10.636], [3.733, 4.687, 12.773], [3.104, 3.962, 7.124], [9.654, 5.636, 11.87], [5.806, 8.998, 11.357], [0.954, 8.765, 10.197], [7.603, 3.131, 13.343], [0.935, 9.322, 11.72], [4.197, 1.581, 12.273], [7.346, 2.913, 10.585], [4.598, 0.019, 7.646], [3.506, 0.895, 5.345], [0.924, 6.164, 7.019], [7.426, 4.479, 6.401], [9.435, 8.549, 8.718], [3.103, 6.136, 13.096], [7.164, 9.837, 11.734], [1.912, 10.171, 6.949], [0.801, 6.593, 8.588], [9.848, 1.529, 6.352], [9.403, 4.062, 11.564], [8.611, 6.625, 14.437], [3.828, 8.836, 5.784], [8.906, 1.424, 12.127], [4.62, 3.964, 6.457], [6.171, 0.507, 14.545], [4.701, 6.013, 10.26], [-0.007, 7.625, 9.532], [3.237, 8.404, 8.302], [3.352, 3.72, 14.018], [5.349, 4.96, 12.604], [0.594, 5.632, 12.621], [3.517, 0.287, 11.615], [7.57, 10.186, 7.601], [6.686, 3.361, 15.649], [2.565, 8.672, 6.828], [9.59, 7.889, 14.616], [9.697, 3.078, 6.759], [8.305, 2.907, 11.914], [6.087, 7.503, 11.898], [5.843, 6.003, 11.406], [2.15, 1.126, 6.228], [9.974, 0.565, 7.665], [9.91, 5.659, 6.635], [6.497, 2.114, 6.988], [3.308, 5.217, 10.084], [7.138, 0.727, 6.418], [8.634, -0.025, 11.494], [8.919, 4.444, 7.107], [8.658, 4.427, 8.725], [4.135, 9.626, 8.931], [7.331, 4.234, 9.633], [5.439, 9.032, 9.754], [1.835, 6.581, 12.216], [6.092, 4.233, 8.603], [9.874, 9.605, 12.096], [2.488, 2.455, 7.123], [8.942, 10.105, 8.483], [6.124, 3.7, 7.06], [1.508, 7.546, 6.345], [8.492, 1.073, 5.573], [7.173, 5.477, 10.655], [8.766, 0.242, 9.921], [9.754, 6.691, 10.635], [3.309, 4.565, 8.589], [6.03, 0.002, 5.472], [0.724, 1.404, 5.495], [3.239, 4.121, 11.315], [3.216, 2.608, 22.589], [4.966, 3.724, 22.87], [-0.281, 5.134, 22.388], [4.959, 5.095, 24.339], [8.524, 3.921, 20.517], [6.716, 0.076, 20.298], [6.652, 5.343, 20.263], [6.719, 1.141, 23.98], [6.716, -0.115, 22.398], [9.23, 5.286, 15.266], [1.465, -0.155, 24.352], [4.985, 2.556, 18.775], [6.713, 7.858, 22.581], [1.58, 9.614, 16.64], [3.02, 1.318, 14.977], [3.125, 9.388, 18.656], [1.408, 8.26, 18.686], [3.238, 0.048, 20.338], [10.097, 5.327, 20.289], [1.57, 2.708, 18.99], [3.204, 5.135, 22.388], [8.404, 2.676, 18.884], [8.47, 3.723, 22.873], [8.463, 5.098, 24.34], [1.49, 9.27, 20.661], [3.168, 1.346, 18.688], [8.471, -0.154, 24.35], [4.966, -0.154, 24.353], [4.964, 8.976, 22.88], [3.344, 5.209, 20.262], [3.213, -0.116, 22.396], [1.485, 8.094, 12.612], [-0.282, 2.608, 22.591], [3.21, 6.386, 23.974], [1.466, 3.726, 22.877], [-0.271, 0.262, 20.297], [-0.282, -0.114, 22.392], [-0.288, 7.86, 22.584], [4.97, 2.288, 24.399], [1.458, 7.539, 24.403], [4.888, 1.704, 16.867], [0.153, 7.105, 19.78], [4.914, 9.272, 20.749], [3.217, 1.139, 23.98], [6.893, 1.394, 18.504], [8.348, 6.424, 20.649], [7.151, 6.771, 15.083], [1.469, 2.288, 24.407], [4.964, 7.536, 24.402], [-0.26, 9.554, 18.626], [8.654, 0.879, 15.773], [6.711, 6.389, 23.969], [1.652, 2.153, 16.92], [6.709, 5.134, 22.384], [3.214, 0.376, 16.825], [8.464, 8.976, 22.876], [-0.282, 1.137, 23.98], [1.525, 1.348, 20.554], [5.002, 3.929, 20.73], [8.63, 2.773, 15.181], [6.72, 2.609, 22.586], [8.46, 7.538, 24.4], [4.726, 9.513, 16.672], [1.469, 4.175, 20.718], [1.462, 8.976, 22.877], [3.212, 7.859, 22.59], [6.579, 3.96, 18.655], [2.751, 6.761, 19.09], [1.463, 5.096, 24.35], [8.467, 2.289, 24.406], [8.477, 9.283, 20.739], [-0.288, 6.39, 23.973], [6.703, 6.679, 18.667], [8.416, 1.267, 20.478], [0.447, 4.461, 18.524], [-0.268, 1.807, 18.866], [5.201, 2.163, 14.168], [4.804, 7.804, 18.54], [8.864, 5.811, 18.015], [5.034, 1.275, 20.327], [8.541, 7.925, 18.956], [6.641, -0.035, 16.624], [8.531, 6.178, 12.889], [0.454, 7.166, 17.091], [9.029, 3.439, 17.024], [4.951, 6.436, 20.405], [1.795, 2.887, 15.186], [-0.114, 5.382, 16.891], [1.409, 4.595, 15.939], [3.363, 3.871, 18.748], [1.934, 0.06, 12.017], [6.72, 5.371, 16.676], [8.293, 8.882, 16.811], [6.622, 9.314, 18.727], [10.084, 9.478, 15.954], [4.891, 6.25, 17.007], [0.137, 2.563, 14.479]]}, "run_times": ["melt and quench of 2 cells with the learned potential PET-MAD, 64 runs (169 atoms): 2,068 to 5,326 s each on 4 vCPUs (AMD EPYC, Intel Xeon).", "r²SCAN relaxation, 127 runs (169 atoms): 461 to 5,617 s each on 16 vCPUs (AMD EPYC, Intel Xeon).", "HSE06 single point, 4 runs (169 atoms): 771 to 1,297 s each on 16 vCPUs (AMD EPYC, Intel Xeon)."]}